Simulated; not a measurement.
{"material": "A free film of tetragonal (P4₂/nmc) ZrO2 with (100) faces, 8 layers of cations thick, at its crystal's own lattice, with 2 × (H2O taken up) on each face of the cell", "series": ["A free film of tetragonal (P4₂/nmc) ZrO2 with (100) faces, 8 layers of cations thick, at its crystal's own lattice, with both faces ended alike. What changes is the ending.", "A free film of a compound in the phase tetragonal (P4₂/nmc) with (100) faces, 8 layers of cations thick, at its crystal's own lattice, with 2 × (H2O taken up) on each face of the cell. What changes is the compound.", "A free film of ZrO2 with faces that come from the fluorite cube's {110}, 8 layers of cations thick, at its crystal's own lattice, with 2 × (H2O taken up) on each face of the cell. What changes is the phase and its face.", "A free film of tetragonal (P4₂/nmc) ZrO2 with (100) faces, 8 layers of cations thick, at its crystal's own lattice, with n × (H2O taken up) on each face of the cell. What changes is the number n."], "method": "Plane-wave PAW DFT in VASP 6.6.1, with static nuclei and a 600 eV cutoff, on a neutral periodic film of Zr16O36H8 with 14 Å of vacuum and a dipole correction. It was cut from the crystal's r²SCAN+rVV10 structure (indexed on a cell of 3.595, 3.595 and 5.204 Å at 90.0°, 90.0° and 90.0°), with a face of 5.204 × 7.189 Å at 90.0°. Energies are on a 2×1 k-mesh that is shifted off Γ. Levels are on a 2×2 one with Γ, which can miss a band's edge, and so are HSE06's energies, as differences from r²SCAN+rVV10's. One-shot HSE06 is HSE06's energy and levels on r²SCAN+rVV10's orbitals, without self-consistency. There is no vibrational energy, substrate or electrode. The learned potential PET-MAD, with an electrostatic term of ours, relaxed 543 arrangements of a face on 1 cut of the crystal, with the inside held, and then 48 whole films. It also relaxed 1 start made from the forms that like films take at another thickness or strain, in a smaller cell or in a like compound. With steps from PET-MAD, r²SCAN+rVV10 relaxed 3 structures, and this is the lowest that keeps the phase. The others ended +0.01 and +0.02 eV from it. No larger cell was searched, and no other phase unless this film or a like one fell into it. Every atom was free, with no symmetry. The other functionals' values are single points on that structure and on its crystal's. By our own marks, a film keeps its phase if at most a twentieth of its middle layers' bonds break, as few are new, and as vectors they lie within 0.3 Å of the crystal's on average, and keep 40% of the differences between their lengths. A bond that moves by over 1.2 Å counts as broken.", "known_errors": ["r²SCAN+rVV10's adsorption energies of water, with no vibrations, against 10 heats measured on oxides' powders: 39% off on average (our mark is 25%), and 10 are too large in size; the changes between them are 59% off (mark 50%), and 26 of 33 go the right way. This missed our marks.", "r²SCAN+rVV10's adsorption energies of water and ammonia, with no vibrations, against 6 from thermal desorption off single faces of TiO2 and MgO: 24% off on average (our mark is 25%), and 5 are too large in size; the changes between them are 40% off (mark 50%), and 6 of 6 go the right way. This met our marks.", "r²SCAN+rVV10's surface energies with water, against 7 measured on powders: 62% off on average (our mark is 25%), and 0 are too large in size; the changes between them are 92% off (mark 50%), and 13 of 17 go the right way. This missed our marks.", "The crystals' ionisation energies in HSE06, one-shot or self-consistent, against 9 from photoemission on oxides and GaN: 7% off on average (our mark is 10%), and 3 are too large in size; the changes between them are 71% off (mark 50%), and 24 of 27 go the right way. This missed our marks.", "A search with twice the effort, from another seed, found a lower form, by over 0.02 J/m², in 3 of 34 films with an ending or moved ions that keep their phase. The largest gain was 0.09 J/m², or 8% of their mean surface energy.", "The records give the forms so found, but a film with no such start may have missed as much.", "With hydrogen on the faces, the levels depend on which of several nearly tied arrangements is lowest. In 33 of our first 94 watered films with several forms, those within 0.1 eV of each other differed by over 0.5 eV in the vacuum's step, and by up to 1.9 eV, or 30% of an ionisation energy.", "In PBEsol, Quantum ESPRESSO's energies for each area differ from VASP's by 1.1% on average, in 82 of our bare films.", "On average over the 319 of our bare ZrO2 films that had both, one-shot HSE06 differs from self-consistent HSE06 by 0.2% in the energy for each area, +0.05 eV (+0.6%) in the ionisation energy and +0.12 eV (+2.4%) in the gap."], "doubts": ["Some of these results are doubtful; see the notes after them."], "thickness_at_the_crystal's_density_nm": 1.44, "r²SCAN+rVV10_phase": "Of the 96 bonds that its middle has as cut, it has broken 2, and it has made 0 new. As vectors they lie 0.17 Å from the crystal's, and have 93% of the differences between their lengths. The coordination there is 6.6. So it keeps its phase.", "energies": {"about": "The film's energy over that of its crystal and the gases, for the area of its two faces, so it's their mean. The cell takes up 4 H2O, as free molecules at 0 K.", "surface_energy_J_per_m2": {"r²SCAN+rVV10": 0.314, "r²SCAN": 0.181, "PBEsol": 0.125, "LDA": 0.069, "one-shot HSE06": 0.177, "spread_as_percent_of_the_main_value": 78}, "the_compound's_usual_phase": "monoclinic (P2₁/c)", "the_film's_energy_over_that_phase's_crystal_and_the_gases_meV_per_cation": {"r²SCAN+rVV10": 152.5, "r²SCAN": 132.5, "PBEsol": 115.1, "LDA": 74.9, "one-shot HSE06": 148.3}, "its_own_crystal's_part_of_that_meV_per_cation": {"r²SCAN+rVV10": 60.9, "r²SCAN": 79.8, "PBEsol": 78.7, "LDA": 54.7, "one-shot HSE06": 96.6}, "coverage": "5.35 × (H2O taken up) per nm²", "energy_of_the_change_from_the_bare_film_eV": {"for": "each (H2O taken up)", "r²SCAN+rVV10": -1.481, "r²SCAN": -1.321, "PBEsol": -1.248, "LDA": -1.625, "one-shot HSE06": -1.153, "methods_agree_on_the_sign": "yes"}}, "r²SCAN+rVV10_stress": {"about": "The film's stress beyond its crystal's, as the mean of its two faces. It's positive where a face would shrink, and x is along the cell's first axis.", "surface_stress_N_per_m": {"xx": -0.9, "yy": 3.07, "xy": -0.55}}, "levels_eV": {"the_top's_vacuum_over_the_bottom's": {"r²SCAN+rVV10": 0.0, "r²SCAN": 0.0, "PBEsol": 0.0, "LDA": 0.0}, "about_the_edges": "Against the vacuum beside each face. The film's own edges are its last filled and first empty levels, wherever in the film they lie. The crystal's edges are those of the bulk, placed by the mean potential at the middle layers' cations, so they leave out surface states and confinement.", "the_film's_own_edges": {"r²SCAN+rVV10": {"top": {"ionisation_energy": 5.55, "electron_affinity": 1.01}, "bottom": {"ionisation_energy": 5.54, "electron_affinity": 1.01}, "gap": 4.54}, "one-shot HSE06": {"top": {"ionisation_energy": 6.29, "electron_affinity": 0.71}, "bottom": {"ionisation_energy": 6.28, "electron_affinity": 0.7}, "gap": 5.58}}, "the_crystal's_edges": {"r²SCAN+rVV10": {"top": {"ionisation_energy": 5.62, "electron_affinity": 1.04}, "bottom": {"ionisation_energy": 5.62, "electron_affinity": 1.04}, "gap": 4.58}, "one-shot HSE06": {"top": {"ionisation_energy": 6.34, "electron_affinity": 0.56}, "bottom": {"ionisation_energy": 6.34, "electron_affinity": 0.55}, "gap": 5.79}}}, "r²SCAN+rVV10_structure": {"about": "Coordinations are Hoppe's effective ones, with their weighted bond lengths. An anion's charge is Bader's, with its hydrogens'. A face's anions are those down to 1.2 Å under its outer layer of cations.", "space_group_within_0.05_A": "P-1", "its_cut_leaves_two_like_faces": true, "the_crystal": {"coordination": 6.7, "bond_A": 2.156, "bader_charge_e": 2.69, "anions": ["8 O on 4 cations at 2.23 Å, -1.34 e"]}, "layers_of_cations_from_the_top": {"coordination": [6.3, 7.0, 6.5, 6.7, 6.7, 6.5, 7.0, 6.3], "bond_A": [2.125, 2.17, 2.154, 2.158, 2.157, 2.154, 2.17, 2.125], "bader_charge_e": [2.66, 2.69, 2.68, 2.69, 2.69, 2.68, 2.69, 2.66]}, "spacings_between_them_A": [1.503, 2.012, 1.68, 1.905, 1.681, 2.012, 1.502], "their_changes_from_the_crystal's_percent": [-16.4, 11.9, -6.5, 6.0, -6.5, 11.9, -16.4], "each_face's_anions_and_any_foreign_ones_inside": {"top": ["3 O on 3 cations at 2.11 Å, -1.31 e", "1 OH on 1 cation at 2.10 Å, -0.71 e", "1 OH on 2 cations at 2.25 Å, -0.71 e", "1 OH2 on 1 cation at 2.30 Å, +0.00 e"], "bottom": ["3 O on 3 cations at 2.11 Å, -1.31 e", "1 OH on 1 cation at 2.10 Å, -0.71 e", "1 OH on 2 cations at 2.26 Å, -0.71 e", "1 OH2 on 1 cation at 2.30 Å, +0.00 e"]}, "cell_A": [[5.204, 0.0, 0.0], [0.0, 7.189, 0.0], [0.0, 0.0, 31.8]], "fractional_positions": {"H": "0.9722 0.7601 0.7791; 0.2133 0.2828 0.7780; 0.0630 0.4673 0.7631; 0.6305 0.4692 0.7271; 0.8692 0.7808 0.2729; 0.4363 0.7829 0.2369; 0.2863 0.9676 0.2219; 0.5263 0.4902 0.2209", "O": "0.0680 0.3242 0.7619; 0.0468 0.6832 0.7577; 0.2950 0.0091 0.7024; 0.7265 0.4480 0.7018; 0.8142 0.0047 0.6991; 0.2332 0.5065 0.6901; 0.8224 0.7321 0.6450; 0.3299 0.2360 0.6406; 0.3287 0.7710 0.6406; 0.8266 0.2578 0.6399; 0.2184 0.5004 0.5886; 0.7027 0.9903 0.5876; 0.7165 0.5058 0.5837; 0.1925 0.0017 0.5786; 0.3017 0.7435 0.5296; 0.8019 0.2446 0.5283; 0.8001 0.7556 0.5279; 0.3033 0.2568 0.5275; 0.1965 0.9937 0.4725; 0.6996 0.4949 0.4721; 0.6978 0.0060 0.4717; 0.1980 0.5070 0.4704; 0.3073 0.2489 0.4215; 0.7833 0.7449 0.4163; 0.7971 0.2600 0.4124; 0.2814 0.7501 0.4114; 0.6733 0.9926 0.3600; 0.1711 0.4794 0.3594; 0.1699 0.0145 0.3594; 0.6775 0.5184 0.3551; 0.2663 0.7440 0.3099; 0.6856 0.2457 0.3009; 0.7727 0.8016 0.2982; 0.2049 0.2414 0.2976; 0.4522 0.5672 0.2423; 0.4315 0.9261 0.2381", "Zr": "0.0739 0.7736 0.6949; 0.0617 0.2454 0.6917; 0.5660 0.0027 0.6499; 0.5199 0.5018 0.6422; 0.0093 0.7507 0.5838; 0.0145 0.2519 0.5818; 0.5018 0.9994 0.5311; 0.5072 0.5005 0.5289; 0.9924 0.7501 0.4712; 0.9979 0.2511 0.4689; 0.4854 0.9987 0.4182; 0.4903 0.4999 0.4162; 0.9798 0.7484 0.3578; 0.9339 0.2476 0.3501; 0.4381 0.0050 0.3083; 0.4261 0.4771 0.3051"}}, "notes_on_the_results": {"doubts": ["The bare film leaves this phase, so the energy of the change from it includes that, and is only rough. "]}, "run_times": ["a crystal's r²SCAN+rVV10 relaxation in VASP, with steps from PET-MAD, 10 runs (12 to 24 atoms): 274 to 1,537 s each on 16 vCPUs (AMD EPYC, Intel Xeon).", "a search of the faces with the learned potential PET-MAD, 5 runs (48 to 60 atoms): 190 to 466 s each on 16 vCPUs (AMD EPYC, Intel Xeon).", "a film's r²SCAN+rVV10 relaxation in VASP, with steps from PET-MAD, 12 runs (48 to 60 atoms): 285 to 2,186 s each on 16 vCPUs (AMD EPYC, Intel Xeon).", "relaxations with the learned potential PET-MAD, 4 runs (48 to 60 atoms): 32 to 116 s each on 8 vCPUs (AMD EPYC, Intel Xeon).", "a film's single points in VASP, in r²SCAN+rVV10, r²SCAN, PBEsol and the LDA, with Bader's charges by critic2, 2 runs (48 to 60 atoms): 654 to 2,161 s each on 16 vCPUs (AMD EPYC).", "a film's one-shot HSE06 single point in VASP, after one in r²SCAN+rVV10, 2 runs (48 to 60 atoms): 587 to 979 s each on 16 vCPUs (AMD EPYC, Intel Xeon).", "a crystal's single points in VASP, in r²SCAN+rVV10, r²SCAN, PBEsol and the LDA, with Bader's charges by critic2 (12 atoms): 193 s on 8 vCPUs (AMD EPYC).", "a crystal's one-shot HSE06 single point in VASP, after one in r²SCAN+rVV10, 3 runs (12 atoms): 183 to 250 s each on 8 vCPUs (AMD EPYC).", "a crystal's single points in VASP, in r²SCAN+rVV10, r²SCAN, PBEsol and the LDA, with Bader's charges by critic2, 2 runs (12 atoms): 155 to 179 s each on 16 vCPUs (AMD EPYC).", "a film's HSE06 single point in VASP, after one in r²SCAN+rVV10 (48 atoms): 3,158 s on 32 vCPUs (AMD EPYC).", "a crystal's HSE06 single point in VASP, after one in r²SCAN+rVV10 (12 atoms): 925 s on 32 vCPUs (AMD EPYC).", "a crystal's r²SCAN+rVV10 relaxation in VASP, with steps from PET-MAD, 2 runs (12 atoms): 330 to 446 s each on 8 vCPUs (Intel Xeon).", "a molecule's r²SCAN+rVV10 relaxation in VASP, and its single points in the other functionals (3 atoms): 457 s on 16 vCPUs (AMD EPYC)."]}